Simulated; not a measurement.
{"material": "amorphous Nb₀.₉B₀.₁O₂.₄ on 4H-SiC", "family": "amorphous insulators on GaN and silicon carbide", "design": {"channel": "4H-SiC", "host": "Nb", "guest": "B", "share": 0.1, "nitrogen": 0}, "what": "one periodic stack of amorphous Nb₀.₉B₀.₁O₂.₄ and 4H-SiC(0001), with two interfaces", "formula": "Nb25B3C120H24O79Si120", "method": "Quenched from the melt with the learned potential PET-MAD, and partly relaxed in r²SCAN with the channel's inner planes held. The barriers use this stack's line-up, HSE06 edges for the channel, and dielectric-dependent PBE0 edges for the vibrating glass. The channel is two mirrored halves, whose backs are capped with hydrogen and face each other across a gap.", "check_against_measurements": {"summary": "Barriers for holes were compared with 18 photoemission values from three groups, mostly of simple oxides on GaN. A change of insulator within one group's values was 0.63 eV off, against 1.03 eV for predicting no change, but among the metal oxides alone it was hardly better than predicting no change. Barriers for electrons failed the same check (1.6 eV off, no better than no change), and oxynitrides, the interface's own dipole and the other properties are unchecked.", "properties": {"barrier for holes": {"bar": "missed, with an error in a change of 0.63 eV, where 0.5 was allowed and predicting no change gives 1.03", "least_change_taken_as_resolved": "0.65 eV"}}, "failed": {"barrier for electrons": "an error in a change of 1.63 eV, against a bar of 0.50 and 1.60 for predicting no change"}}, "known_limit": "Against 12 measured cases on GaN and SiC, ten of this method's conduction edges were within about 0.8 eV, as often high as low. MgO's was about 3 eV too low, and that of an oxide of Al and Ti 1.5 eV too high. So a change in the barrier for electrons between insulators was no better than predicting none.", "caveats": ["By our own rule, a cell is partly crystallised if its cations' strongest Bragg peak is over half a perfect crystal's. Glassy ones have 0.15 to 0.4 of it, and some lie between.", "The hybrid's gaps of these glasses can miss those of real films by about 2 eV either way. Silica's is 9.9 eV against a measured 8.9 (Afanas'ev and Stesmans, 2000), and MgO's barriers on GaN are 2.3 eV for holes and 0.1 for electrons, against a measured 1.2 and 2.8 (Supardan and colleagues, 2019)."], "quench_ps": 13.8, "partly_crystallised": false, "strongest_bragg_peak_of_the_cations": 0.3, "barriers_ev": {"electrons": 0.211, "holes": 1.982}, "r2scan_gap_at_one_k_point_ev": 2.042, "largest_force_left_ev_angstrom": 0.251, "structure_from_learned_potential": {"lattice_angstrom": [[9.228, 5.328, 0.0], [-9.228, 5.328, 0.0], [0.0, 0.0, 52.483]], "sites_fractional": [["Si", 0.9988, 0.4996, 0.522], ["Si", 0.1671, 0.8374, 0.5231], ["Si", 0.0019, 0.0033, 0.5216], ["Si", 0.1698, 0.337, 0.5219], ["Si", 0.3335, 0.6737, 0.5224], ["Si", 0.3315, 0.1702, 0.5231], ["Si", 0.5001, 0.5009, 0.5224], ["Si", 0.6684, 0.8388, 0.5224], ["Si", 0.5019, 0.0017, 0.5229], ["Si", 0.667, 0.3346, 0.5214], ["Si", 0.8306, 0.6639, 0.5222], ["Si", 0.8362, 0.169, 0.522], ["C", 0.1651, 0.6696, 0.5108], ["C", 0.3344, 0.0029, 0.5111], ["C", 0.1671, 0.1697, 0.5097], ["C", 0.3353, 0.5056, 0.5108], ["C", 0.5009, 0.8361, 0.51], ["C", 0.4994, 0.3344, 0.5102], ["C", 0.666, 0.669, 0.5109], ["C", 0.8353, 0.0027, 0.51], ["C", 0.6678, 0.1676, 0.5105], ["C", 0.8334, 0.5004, 0.5095], ["C", 0.9992, 0.8333, 0.511], ["C", 0.0022, 0.3348, 0.5102], ["Si", 0.1663, 0.6675, 0.4745], ["Si", 0.3336, 0.0005, 0.4747], ["Si", 0.1667, 0.1673, 0.4741], ["Si", 0.3339, 0.5013, 0.4745], ["Si", 0.5001, 0.8337, 0.4743], ["Si", 0.4996, 0.3333, 0.4743], ["Si", 0.6662, 0.667, 0.4745], ["Si", 0.8337, 0.0006, 0.4742], ["Si", 0.6665, 0.1665, 0.4744], ["Si", 0.8334, 0.5001, 0.474], ["Si", 1.0, 0.833, 0.4745], ["Si", 0.0003, 0.3333, 0.4742], ["C", 0.1667, 0.5, 0.4623], ["C", 0.3333, 0.8333, 0.4623], ["C", 0.1667, 1.0, 0.4623], ["C", 0.3333, 0.3333, 0.4623], ["C", 0.5, 0.6667, 0.4623], ["C", 0.5, 0.1667, 0.4623], ["C", 0.6667, 0.5, 0.4623], ["C", 0.8333, 0.8333, 0.4623], ["C", 0.6667, 1.0, 0.4623], ["C", 0.8333, 0.3333, 0.4623], ["C", 0.0, 0.6667, 0.4623], ["C", 0.0, 0.1667, 0.4623], ["Si", 0.1667, 0.5, 0.4262], ["Si", 0.3333, 0.8333, 0.4262], ["Si", 0.1667, 1.0, 0.4262], ["Si", 0.3333, 0.3333, 0.4262], ["Si", 0.5, 0.6667, 0.4262], ["Si", 0.5, 0.1667, 0.4262], ["Si", 0.6667, 0.5, 0.4262], ["Si", 0.8333, 0.8333, 0.4262], ["Si", 0.6667, 1.0, 0.4262], ["Si", 0.8333, 0.3333, 0.4262], ["Si", 0.0, 0.6667, 0.4262], ["Si", 0.0, 0.1667, 0.4262], ["C", 0.1667, 0.6667, 0.4142], ["C", 0.3333, 0.0, 0.4142], ["C", 0.1667, 0.1667, 0.4142], ["C", 0.3333, 0.5, 0.4142], ["C", 0.5, 0.8333, 0.4142], ["C", 0.5, 0.3333, 0.4142], ["C", 0.6667, 0.6667, 0.4142], ["C", 0.8333, 0.0, 0.4142], ["C", 0.6667, 0.1667, 0.4142], ["C", 0.8333, 0.5, 0.4142], ["C", 0.0, 0.8333, 0.4142], ["C", 0.0, 0.3333, 0.4142], ["Si", 0.1667, 0.6667, 0.3782], ["Si", 0.3333, 0.0, 0.3782], ["Si", 0.1667, 0.1667, 0.3782], ["Si", 0.3333, 0.5, 0.3782], ["Si", 0.5, 0.8333, 0.3782], ["Si", 0.5, 0.3333, 0.3782], ["Si", 0.6667, 0.6667, 0.3782], ["Si", 0.8333, 0.0, 0.3782], ["Si", 0.6667, 0.1667, 0.3782], ["Si", 0.8333, 0.5, 0.3782], ["Si", 0.0, 0.8333, 0.3782], ["Si", 0.0, 0.3333, 0.3782], ["C", 1.0, 0.5, 0.3663], ["C", 0.1667, 0.8333, 0.3663], ["C", 0.0, 0.0, 0.3663], ["C", 0.1667, 0.3333, 0.3663], ["C", 0.3333, 0.6667, 0.3663], ["C", 0.3333, 0.1667, 0.3663], ["C", 0.5, 0.5, 0.3663], ["C", 0.6667, 0.8333, 0.3663], ["C", 0.5, 1.0, 0.3663], ["C", 0.6667, 0.3333, 0.3663], ["C", 0.8333, 0.6667, 0.3663], ["C", 0.8333, 0.1667, 0.3663], ["Si", 1.0, 0.5, 0.3303], ["Si", 0.1667, 0.8333, 0.3303], ["Si", 0.0, 0.0, 0.3303], ["Si", 0.1667, 0.3333, 0.3303], ["Si", 0.3333, 0.6667, 0.3303], ["Si", 0.3333, 0.1667, 0.3303], ["Si", 0.5, 0.5, 0.3303], ["Si", 0.6667, 0.8333, 0.3303], ["Si", 0.5, 1.0, 0.3303], ["Si", 0.6667, 0.3333, 0.3303], ["Si", 0.8333, 0.6667, 0.3303], ["Si", 0.8333, 0.1667, 0.3303], ["C", 0.1667, 0.6667, 0.3182], ["C", 0.3333, 0.0, 0.3182], ["C", 0.1667, 0.1667, 0.3182], ["C", 0.3333, 0.5, 0.3182], ["C", 0.5, 0.8333, 0.3182], ["C", 0.5, 0.3333, 0.3182], ["C", 0.6667, 0.6667, 0.3182], ["C", 0.8333, 0.0, 0.3182], ["C", 0.6667, 0.1667, 0.3182], ["C", 0.8333, 0.5, 0.3182], ["C", 0.0, 0.8333, 0.3182], ["C", 0.0, 0.3333, 0.3182], ["H", 0.1667, 0.6667, 0.2978], ["H", 0.3333, 0.0, 0.2978], ["H", 0.1667, 0.1667, 0.2978], ["H", 0.3333, 0.5, 0.2978], ["H", 0.5, 0.8333, 0.2978], ["H", 0.5, 0.3333, 0.2978], ["H", 0.6667, 0.6667, 0.2978], ["H", 0.8333, 0.0, 0.2978], ["H", 0.6667, 0.1667, 0.2978], ["H", 0.8333, 0.5, 0.2978], ["H", 0.0, 0.8333, 0.2978], ["H", 0.0, 0.3333, 0.2978], ["Si", 0.005, 0.504, 0.9998], ["Si", 0.1636, 0.8317, 0.9995], ["Si", 0.9987, 0.9988, 0.0002], ["Si", 0.1715, 0.3392, 0.0006], ["Si", 0.3338, 0.6742, 0.0007], ["Si", 0.3346, 0.1686, 0.9971], ["Si", 0.4949, 0.5015, 0.0003], ["Si", 0.6629, 0.8343, 0.9994], ["Si", 0.5027, 0.0032, 0.9996], ["Si", 0.6647, 0.3345, 0.0009], ["Si", 0.8347, 0.6693, 0.0001], ["Si", 0.8338, 0.1708, 0.0005], ["C", 0.167, 0.6697, 0.0127], ["C", 0.333, 0.0019, 0.0102], ["C", 0.1683, 0.1683, 0.0106], ["C", 0.3334, 0.5059, 0.013], ["C", 0.5007, 0.8373, 0.0125], ["C", 0.4971, 0.3346, 0.0113], ["C", 0.6654, 0.6675, 0.011], ["C", 0.832, 0.0012, 0.0112], ["C", 0.6667, 0.1689, 0.0127], ["C", 0.8347, 0.5014, 0.0113], ["C", 0.0002, 0.8343, 0.0127], ["C", 0.0024, 0.3356, 0.0117], ["Si", 0.1667, 0.6673, 0.0482], ["Si", 0.3332, 0.0006, 0.0472], ["Si", 0.1675, 0.1668, 0.0474], ["Si", 0.3333, 0.5013, 0.0484], ["Si", 0.5002, 0.8341, 0.0481], ["Si", 0.4988, 0.333, 0.0476], ["Si", 0.6663, 0.6669, 0.0476], ["Si", 0.8328, 1.0, 0.0477], ["Si", 0.6665, 0.1667, 0.0482], ["Si", 0.8339, 0.5004, 0.0477], ["Si", 0.0003, 0.8334, 0.0481], ["Si", 0.0006, 0.3339, 0.0479], ["C", 0.1667, 0.5, 0.0599], ["C", 0.3333, 0.8333, 0.0599], ["C", 0.1667, 1.0, 0.0599], ["C", 0.3333, 0.3333, 0.0599], ["C", 0.5, 0.6667, 0.0599], ["C", 0.5, 0.1667, 0.0599], ["C", 0.6667, 0.5, 0.0599], ["C", 0.8333, 0.8333, 0.0599], ["C", 0.6667, 1.0, 0.0599], ["C", 0.8333, 0.3333, 0.0599], ["C", 0.0, 0.6667, 0.0599], ["C", 0.0, 0.1667, 0.0599], ["Si", 0.1667, 0.5, 0.0959], ["Si", 0.3333, 0.8333, 0.0959], ["Si", 0.1667, 1.0, 0.0959], ["Si", 0.3333, 0.3333, 0.0959], ["Si", 0.5, 0.6667, 0.0959], ["Si", 0.5, 0.1667, 0.0959], ["Si", 0.6667, 0.5, 0.0959], ["Si", 0.8333, 0.8333, 0.0959], ["Si", 0.6667, 1.0, 0.0959], ["Si", 0.8333, 0.3333, 0.0959], ["Si", 0.0, 0.6667, 0.0959], ["Si", 0.0, 0.1667, 0.0959], ["C", 0.1667, 0.6667, 0.108], ["C", 0.3333, 0.0, 0.108], ["C", 0.1667, 0.1667, 0.108], ["C", 0.3333, 0.5, 0.108], ["C", 0.5, 0.8333, 0.108], ["C", 0.5, 0.3333, 0.108], ["C", 0.6667, 0.6667, 0.108], ["C", 0.8333, 0.0, 0.108], ["C", 0.6667, 0.1667, 0.108], ["C", 0.8333, 0.5, 0.108], ["C", 0.0, 0.8333, 0.108], ["C", 0.0, 0.3333, 0.108], ["Si", 0.1667, 0.6667, 0.1439], ["Si", 0.3333, 0.0, 0.1439], ["Si", 0.1667, 0.1667, 0.1439], ["Si", 0.3333, 0.5, 0.1439], ["Si", 0.5, 0.8333, 0.1439], ["Si", 0.5, 0.3333, 0.1439], ["Si", 0.6667, 0.6667, 0.1439], ["Si", 0.8333, 0.0, 0.1439], ["Si", 0.6667, 0.1667, 0.1439], ["Si", 0.8333, 0.5, 0.1439], ["Si", 0.0, 0.8333, 0.1439], ["Si", 0.0, 0.3333, 0.1439], ["C", 1.0, 0.5, 0.1558], ["C", 0.1667, 0.8333, 0.1558], ["C", 0.0, 0.0, 0.1558], ["C", 0.1667, 0.3333, 0.1558], ["C", 0.3333, 0.6667, 0.1558], ["C", 0.3333, 0.1667, 0.1558], ["C", 0.5, 0.5, 0.1558], ["C", 0.6667, 0.8333, 0.1558], ["C", 0.5, 1.0, 0.1558], ["C", 0.6667, 0.3333, 0.1558], ["C", 0.8333, 0.6667, 0.1558], ["C", 0.8333, 0.1667, 0.1558], ["Si", 1.0, 0.5, 0.1919], ["Si", 0.1667, 0.8333, 0.1919], ["Si", 0.0, 0.0, 0.1919], ["Si", 0.1667, 0.3333, 0.1919], ["Si", 0.3333, 0.6667, 0.1919], ["Si", 0.3333, 0.1667, 0.1919], ["Si", 0.5, 0.5, 0.1919], ["Si", 0.6667, 0.8333, 0.1919], ["Si", 0.5, 1.0, 0.1919], ["Si", 0.6667, 0.3333, 0.1919], ["Si", 0.8333, 0.6667, 0.1919], ["Si", 0.8333, 0.1667, 0.1919], ["C", 0.1667, 0.6667, 0.2039], ["C", 0.3333, 0.0, 0.2039], ["C", 0.1667, 0.1667, 0.2039], ["C", 0.3333, 0.5, 0.2039], ["C", 0.5, 0.8333, 0.2039], ["C", 0.5, 0.3333, 0.2039], ["C", 0.6667, 0.6667, 0.2039], ["C", 0.8333, 0.0, 0.2039], ["C", 0.6667, 0.1667, 0.2039], ["C", 0.8333, 0.5, 0.2039], ["C", 0.0, 0.8333, 0.2039], ["C", 0.0, 0.3333, 0.2039], ["H", 0.1667, 0.6667, 0.2243], ["H", 0.3333, 0.0, 0.2243], ["H", 0.1667, 0.1667, 0.2243], ["H", 0.3333, 0.5, 0.2243], ["H", 0.5, 0.8333, 0.2243], ["H", 0.5, 0.3333, 0.2243], ["H", 0.6667, 0.6667, 0.2243], ["H", 0.8333, 0.0, 0.2243], ["H", 0.6667, 0.1667, 0.2243], ["H", 0.8333, 0.5, 0.2243], ["H", 0.0, 0.8333, 0.2243], ["H", 0.0, 0.3333, 0.2243], ["O", 0.3634, 0.5219, 0.599], ["O", 0.6226, 0.141, 0.726], ["O", 0.6768, 0.8636, 0.5531], ["Nb", 0.1373, 0.0027, 0.5791], ["O", 0.7996, 0.5617, 0.89], ["O", 0.498, 0.4872, 0.5541], ["O", 0.3678, 0.8175, 0.6516], ["O", 0.1457, 0.8139, 0.9683], ["O", 0.0306, 0.3523, 0.5985], ["O", 0.3393, 0.3252, 0.9157], ["O", 0.2875, 0.8581, 0.8078], ["Nb", 0.3281, 0.371, 0.5789], ["O", 0.5895, 0.7388, 0.6341], ["O", 0.8215, 0.4679, 0.596], ["Nb", 0.3988, 0.1784, 0.6204], ["O", 0.0782, 0.5811, 0.8184], ["B", 0.3455, 0.4583, 0.9129], ["Nb", 0.6999, 0.2085, 0.9474], ["O", 0.3137, 0.1747, 0.5537], ["O", 0.5636, 0.2161, 0.6352], ["O", 0.3031, 0.9196, 0.7089], ["O", 0.3196, 0.0061, 0.5946], ["Nb", 0.8014, 0.7394, 0.8878], ["O", 0.1511, 0.9953, 0.9304], ["O", 0.8705, 0.7597, 0.6456], ["Nb", 0.1201, 0.7285, 0.7207], ["O", 0.1916, 0.3507, 0.5531], ["O", 0.843, 0.8152, 0.9217], ["O", 0.3519, 0.6999, 0.8521], ["Nb", 0.4851, 0.7362, 0.8789], ["O", 0.2008, 0.3631, 0.9695], ["O", 0.204, 0.8952, 0.8553], ["Nb", 0.3805, 0.6691, 0.6284], ["O", 0.1446, 0.0165, 0.7916], ["O", 0.3433, 0.1753, 0.965], ["Nb", 0.3286, 0.8303, 0.5787], ["O", 0.4773, 0.2999, 0.7054], ["O", 0.4735, 0.1022, 0.6794], ["Nb", 0.2008, 0.7245, 0.8359], ["O", 0.5362, 0.1815, 0.864], ["B", 0.3317, 0.4571, 0.9586], ["O", 0.695, 0.6431, 0.5974], ["O", 0.8372, 0.1698, 0.5535], ["O", 0.2812, 0.0844, 0.8894], ["O", 0.0983, 0.7833, 0.6789], ["O", 0.8116, 0.639, 0.553], ["Nb", 0.2951, 0.9155, 0.6689], ["O", 0.8065, 0.3486, 0.9255], ["O", 0.5052, 0.8748, 0.5966], ["O", 0.3269, 0.6975, 0.5534], ["O", 0.2163, 0.1874, 0.5984], ["O", 0.7948, 0.966, 0.6032], ["Nb", 0.9804, 0.8324, 0.9461], ["O", 0.6562, 0.3231, 0.9699], ["O", 0.9928, 0.9791, 0.9694], ["Nb", 0.155, 0.6468, 0.9422], ["O", 0.7188, 0.1743, 0.5935], ["O", 0.652, 0.0353, 0.9268], ["O", 0.4948, 0.3444, 0.5943], ["O", 0.6412, 0.7264, 0.8666], ["Nb", 0.684, 0.9999, 0.5795], ["Nb", 0.6889, 0.4899, 0.5773], ["Nb", 0.6223, 0.1446, 0.8874], ["O", 0.8009, 0.7699, 0.6956], ["O", 0.0138, 0.0037, 0.5527], ["O", 0.2872, 0.5307, 0.6488], ["O", 0.9918, 0.483, 0.5527], ["O", 0.1193, 0.8007, 0.7543], ["O", 0.5583, 0.7657, 0.915], ["Nb", 0.5311, 0.3065, 0.671], ["O", 0.8209, 0.2984, 0.8792], ["B", 0.2379, 0.9903, 0.8722], ["O", 0.3967, 0.3069, 0.6484], ["Nb", 0.2385, 0.9415, 0.779], ["O", 0.2414, 0.6998, 0.6042], ["O", 0.8464, 0.6839, 0.9691], ["Nb", 0.8941, 0.3451, 0.5806], ["O", 0.0296, 0.5172, 0.969], ["O", 0.9225, 0.6065, 0.7109], ["O", 0.8301, 0.1864, 0.9694], ["O", 0.3342, 0.8007, 0.9277], ["Nb", 0.8665, 0.6735, 0.6809], ["Nb", 0.5203, 0.8498, 0.9426], ["O", 0.0908, 0.5088, 0.9161], ["O", 0.1769, 0.8539, 0.5553], ["Nb", 0.3316, 0.1557, 0.9277], ["O", 0.9942, 0.8868, 0.5997], ["O", 0.3292, 0.5152, 0.9353], ["O", 0.515, 0.169, 0.9193], ["O", 0.6731, 0.3443, 0.5525], ["O", 0.021, 0.6941, 0.9265], ["O", 0.5059, 0.9927, 0.5542], ["O", 0.2636, 0.0184, 0.6435], ["O", 0.464, 0.4957, 0.9692], ["O", 0.6409, 0.8308, 0.9684], ["O", 0.1908, 0.6178, 0.7231], ["Nb", 0.936, 0.4901, 0.8932], ["Nb", 0.7737, 0.7931, 0.6201], ["O", 0.3357, 0.6933, 0.9694], ["O", 0.3711, 0.5324, 0.891], ["O", 0.5581, 0.945, 0.8785], ["O", 0.5198, 0.0107, 0.9683], ["O", 0.95, 0.8609, 0.8715], ["Nb", 0.4561, 0.1198, 0.7213], ["O", 0.706, 0.4793, 0.67], ["O", 0.0584, 0.6016, 0.8688], ["O", 0.377, 0.0845, 0.7553]]}, "structure_after_r2scan": {"lattice_angstrom": [[9.228, 5.328, 0.0], [-9.228, 5.328, 0.0], [0.0, 0.0, 52.483]], "sites_fractional": [["Si", 0.9983, 0.4963, 0.522], ["Si", 0.1664, 0.8339, 0.5228], ["Si", 0.0011, 0.0, 0.5215], ["Si", 0.1688, 0.3335, 0.5216], ["Si", 0.3331, 0.6699, 0.522], ["Si", 0.3312, 0.167, 0.5228], ["Si", 0.5, 0.4975, 0.5223], ["Si", 0.6679, 0.8354, 0.5221], ["Si", 0.5013, 0.9982, 0.523], ["Si", 0.6665, 0.3311, 0.5212], ["Si", 0.83, 0.6607, 0.5222], ["Si", 0.8356, 0.1656, 0.5218], ["C", 0.1645, 0.6665, 0.5107], ["C", 0.334, 0.0001, 0.5112], ["C", 0.1663, 0.1666, 0.5097], ["C", 0.335, 0.5024, 0.5108], ["C", 0.5005, 0.8332, 0.51], ["C", 0.4991, 0.3315, 0.5101], ["C", 0.6657, 0.6662, 0.5109], ["C", 0.835, 0.9998, 0.51], ["C", 0.6672, 0.1645, 0.5105], ["C", 0.8332, 0.4978, 0.5096], ["C", 0.9985, 0.8304, 0.511], ["C", 0.0015, 0.332, 0.5101], ["Si", 0.166, 0.6669, 0.4744], ["Si", 0.3336, 0.0001, 0.4747], ["Si", 0.1665, 0.1667, 0.4741], ["Si", 0.334, 0.5007, 0.4744], ["Si", 0.5001, 0.8333, 0.4742], ["Si", 0.4995, 0.3327, 0.4742], ["Si", 0.6661, 0.6664, 0.4745], ["Si", 0.8338, 0.0002, 0.4741], ["Si", 0.6664, 0.1659, 0.4744], ["Si", 0.8334, 0.4997, 0.474], ["Si", 0.9997, 0.8324, 0.4745], ["Si", 0.0002, 0.3327, 0.4742], ["C", 0.1667, 0.5, 0.4623], ["C", 0.3333, 0.8333, 0.4623], ["C", 0.1667, 1.0, 0.4623], ["C", 0.3333, 0.3333, 0.4623], ["C", 0.5, 0.6667, 0.4623], ["C", 0.5, 0.1667, 0.4623], ["C", 0.6667, 0.5, 0.4623], ["C", 0.8333, 0.8333, 0.4623], ["C", 0.6667, 1.0, 0.4623], ["C", 0.8333, 0.3333, 0.4623], ["C", 0.0, 0.6667, 0.4623], ["C", 0.0, 0.1667, 0.4623], ["Si", 0.1667, 0.5, 0.4262], ["Si", 0.3333, 0.8333, 0.4262], ["Si", 0.1667, 1.0, 0.4262], ["Si", 0.3333, 0.3333, 0.4262], ["Si", 0.5, 0.6667, 0.4262], ["Si", 0.5, 0.1667, 0.4262], ["Si", 0.6667, 0.5, 0.4262], ["Si", 0.8333, 0.8333, 0.4262], ["Si", 0.6667, 1.0, 0.4262], ["Si", 0.8333, 0.3333, 0.4262], ["Si", 0.0, 0.6667, 0.4262], ["Si", 0.0, 0.1667, 0.4262], ["C", 0.1667, 0.6667, 0.4142], ["C", 0.3333, 0.0, 0.4142], ["C", 0.1667, 0.1667, 0.4142], ["C", 0.3333, 0.5, 0.4142], ["C", 0.5, 0.8333, 0.4142], ["C", 0.5, 0.3333, 0.4142], ["C", 0.6667, 0.6667, 0.4142], ["C", 0.8333, 0.0, 0.4142], ["C", 0.6667, 0.1667, 0.4142], ["C", 0.8333, 0.5, 0.4142], ["C", 0.0, 0.8333, 0.4142], ["C", 0.0, 0.3333, 0.4142], ["Si", 0.1667, 0.6667, 0.3782], ["Si", 0.3333, 0.0, 0.3782], ["Si", 0.1667, 0.1667, 0.3782], ["Si", 0.3333, 0.5, 0.3782], ["Si", 0.5, 0.8333, 0.3782], ["Si", 0.5, 0.3333, 0.3782], ["Si", 0.6667, 0.6667, 0.3782], ["Si", 0.8333, 0.0, 0.3782], ["Si", 0.6667, 0.1667, 0.3782], ["Si", 0.8333, 0.5, 0.3782], ["Si", 0.0, 0.8333, 0.3782], ["Si", 0.0, 0.3333, 0.3782], ["C", 1.0, 0.5, 0.3663], ["C", 0.1667, 0.8333, 0.3663], ["C", 0.0, 0.0, 0.3663], ["C", 0.1667, 0.3333, 0.3663], ["C", 0.3333, 0.6667, 0.3663], ["C", 0.3333, 0.1667, 0.3663], ["C", 0.5, 0.5, 0.3663], ["C", 0.6667, 0.8333, 0.3663], ["C", 0.5, 1.0, 0.3663], ["C", 0.6667, 0.3333, 0.3663], ["C", 0.8333, 0.6667, 0.3663], ["C", 0.8333, 0.1667, 0.3663], ["Si", 1.0, 0.5, 0.3303], ["Si", 0.1667, 0.8333, 0.3303], ["Si", 0.0, 0.0, 0.3303], ["Si", 0.1667, 0.3333, 0.3303], ["Si", 0.3333, 0.6667, 0.3303], ["Si", 0.3333, 0.1667, 0.3303], ["Si", 0.5, 0.5, 0.3303], ["Si", 0.6667, 0.8333, 0.3303], ["Si", 0.5, 1.0, 0.3303], ["Si", 0.6667, 0.3333, 0.3303], ["Si", 0.8333, 0.6667, 0.3303], ["Si", 0.8333, 0.1667, 0.3303], ["C", 0.1667, 0.6667, 0.3182], ["C", 0.3333, 0.0, 0.3182], ["C", 0.1667, 0.1667, 0.3182], ["C", 0.3333, 0.5, 0.3182], ["C", 0.5, 0.8333, 0.3182], ["C", 0.5, 0.3333, 0.3182], ["C", 0.6667, 0.6667, 0.3182], ["C", 0.8333, 0.0, 0.3182], ["C", 0.6667, 0.1667, 0.3182], ["C", 0.8333, 0.5, 0.3182], ["C", 0.0, 0.8333, 0.3182], ["C", 0.0, 0.3333, 0.3182], ["H", 0.1667, 0.6667, 0.2978], ["H", 0.3333, 0.0, 0.2978], ["H", 0.1667, 0.1667, 0.2978], ["H", 0.3333, 0.5, 0.2978], ["H", 0.5, 0.8333, 0.2978], ["H", 0.5, 0.3333, 0.2978], ["H", 0.6667, 0.6667, 0.2978], ["H", 0.8333, 0.0, 0.2978], ["H", 0.6667, 0.1667, 0.2978], ["H", 0.8333, 0.5, 0.2978], ["H", 0.0, 0.8333, 0.2978], ["H", 0.0, 0.3333, 0.2978], ["Si", 0.0024, 0.5028, 1.0], ["Si", 0.1613, 0.831, 0.9997], ["Si", 0.9961, 0.9992, 0.0007], ["Si", 0.1698, 0.3377, 0.0004], ["Si", 0.3315, 0.6715, 0.0007], ["Si", 0.3315, 0.1665, 0.9978], ["Si", 0.4937, 0.4993, 0.0004], ["Si", 0.6601, 0.8315, 0.9995], ["Si", 0.5019, 0.0016, 0.9995], ["Si", 0.667, 0.3348, 0.0004], ["Si", 0.8327, 0.6683, 0.0003], ["Si", 0.8309, 0.1679, 0.0], ["C", 0.1653, 0.6685, 0.0125], ["C", 0.3319, 0.0001, 0.0101], ["C", 0.1661, 0.1675, 0.011], ["C", 0.3321, 0.5043, 0.0129], ["C", 0.4985, 0.8353, 0.0124], ["C", 0.4978, 0.3332, 0.011], ["C", 0.6635, 0.6658, 0.0112], ["C", 0.8291, 0.9995, 0.0113], ["C", 0.6655, 0.168, 0.0124], ["C", 0.834, 0.5016, 0.0116], ["C", 0.9986, 0.8344, 0.0127], ["C", 0.0002, 0.3339, 0.0112], ["Si", 0.1664, 0.6671, 0.0481], ["Si", 0.3331, 0.0001, 0.0472], ["Si", 0.167, 0.1668, 0.0475], ["Si", 0.3331, 0.5012, 0.0483], ["Si", 0.4997, 0.8337, 0.0481], ["Si", 0.4992, 0.3328, 0.0475], ["Si", 0.6659, 0.6665, 0.0476], ["Si", 0.832, 0.9996, 0.0477], ["Si", 0.6662, 0.1665, 0.048], ["Si", 0.8337, 0.5003, 0.0478], ["Si", 1.0, 0.8333, 0.0482], ["Si", 0.0001, 0.3334, 0.0477], ["C", 0.1667, 0.5, 0.0599], ["C", 0.3333, 0.8333, 0.0599], ["C", 0.1667, 1.0, 0.0599], ["C", 0.3333, 0.3333, 0.0599], ["C", 0.5, 0.6667, 0.0599], ["C", 0.5, 0.1667, 0.0599], ["C", 0.6667, 0.5, 0.0599], ["C", 0.8333, 0.8333, 0.0599], ["C", 0.6667, 1.0, 0.0599], ["C", 0.8333, 0.3333, 0.0599], ["C", 0.0, 0.6667, 0.0599], ["C", 0.0, 0.1667, 0.0599], ["Si", 0.1667, 0.5, 0.0959], ["Si", 0.3333, 0.8333, 0.0959], ["Si", 0.1667, 1.0, 0.0959], ["Si", 0.3333, 0.3333, 0.0959], ["Si", 0.5, 0.6667, 0.0959], ["Si", 0.5, 0.1667, 0.0959], ["Si", 0.6667, 0.5, 0.0959], ["Si", 0.8333, 0.8333, 0.0959], ["Si", 0.6667, 1.0, 0.0959], ["Si", 0.8333, 0.3333, 0.0959], ["Si", 0.0, 0.6667, 0.0959], ["Si", 0.0, 0.1667, 0.0959], ["C", 0.1667, 0.6667, 0.108], ["C", 0.3333, 0.0, 0.108], ["C", 0.1667, 0.1667, 0.108], ["C", 0.3333, 0.5, 0.108], ["C", 0.5, 0.8333, 0.108], ["C", 0.5, 0.3333, 0.108], ["C", 0.6667, 0.6667, 0.108], ["C", 0.8333, 0.0, 0.108], ["C", 0.6667, 0.1667, 0.108], ["C", 0.8333, 0.5, 0.108], ["C", 0.0, 0.8333, 0.108], ["C", 0.0, 0.3333, 0.108], ["Si", 0.1667, 0.6667, 0.1439], ["Si", 0.3333, 0.0, 0.1439], ["Si", 0.1667, 0.1667, 0.1439], ["Si", 0.3333, 0.5, 0.1439], ["Si", 0.5, 0.8333, 0.1439], ["Si", 0.5, 0.3333, 0.1439], ["Si", 0.6667, 0.6667, 0.1439], ["Si", 0.8333, 0.0, 0.1439], ["Si", 0.6667, 0.1667, 0.1439], ["Si", 0.8333, 0.5, 0.1439], ["Si", 0.0, 0.8333, 0.1439], ["Si", 0.0, 0.3333, 0.1439], ["C", 1.0, 0.5, 0.1558], ["C", 0.1667, 0.8333, 0.1558], ["C", 0.0, 0.0, 0.1558], ["C", 0.1667, 0.3333, 0.1558], ["C", 0.3333, 0.6667, 0.1558], ["C", 0.3333, 0.1667, 0.1558], ["C", 0.5, 0.5, 0.1558], ["C", 0.6667, 0.8333, 0.1558], ["C", 0.5, 1.0, 0.1558], ["C", 0.6667, 0.3333, 0.1558], ["C", 0.8333, 0.6667, 0.1558], ["C", 0.8333, 0.1667, 0.1558], ["Si", 1.0, 0.5, 0.1919], ["Si", 0.1667, 0.8333, 0.1919], ["Si", 0.0, 0.0, 0.1919], ["Si", 0.1667, 0.3333, 0.1919], ["Si", 0.3333, 0.6667, 0.1919], ["Si", 0.3333, 0.1667, 0.1919], ["Si", 0.5, 0.5, 0.1919], ["Si", 0.6667, 0.8333, 0.1919], ["Si", 0.5, 1.0, 0.1919], ["Si", 0.6667, 0.3333, 0.1919], ["Si", 0.8333, 0.6667, 0.1919], ["Si", 0.8333, 0.1667, 0.1919], ["C", 0.1667, 0.6667, 0.2039], ["C", 0.3333, 0.0, 0.2039], ["C", 0.1667, 0.1667, 0.2039], ["C", 0.3333, 0.5, 0.2039], ["C", 0.5, 0.8333, 0.2039], ["C", 0.5, 0.3333, 0.2039], ["C", 0.6667, 0.6667, 0.2039], ["C", 0.8333, 0.0, 0.2039], ["C", 0.6667, 0.1667, 0.2039], ["C", 0.8333, 0.5, 0.2039], ["C", 0.0, 0.8333, 0.2039], ["C", 0.0, 0.3333, 0.2039], ["H", 0.1667, 0.6667, 0.2243], ["H", 0.3333, 0.0, 0.2243], ["H", 0.1667, 0.1667, 0.2243], ["H", 0.3333, 0.5, 0.2243], ["H", 0.5, 0.8333, 0.2243], ["H", 0.5, 0.3333, 0.2243], ["H", 0.6667, 0.6667, 0.2243], ["H", 0.8333, 0.0, 0.2243], ["H", 0.6667, 0.1667, 0.2243], ["H", 0.8333, 0.5, 0.2243], ["H", 0.0, 0.8333, 0.2243], ["H", 0.0, 0.3333, 0.2243], ["O", 0.3619, 0.5071, 0.5982], ["O", 0.6258, 0.1055, 0.7242], ["O", 0.6759, 0.8563, 0.553], ["Nb", 0.1347, 0.9912, 0.5786], ["O", 0.8478, 0.5154, 0.8863], ["O", 0.4982, 0.4806, 0.554], ["O", 0.3687, 0.8012, 0.6493], ["O", 0.1391, 0.8127, 0.9683], ["O", 0.0278, 0.3445, 0.5985], ["O", 0.3338, 0.3065, 0.9149], ["O", 0.3126, 0.8335, 0.807], ["Nb", 0.3265, 0.3563, 0.5776], ["O", 0.5907, 0.7312, 0.6336], ["O", 0.8199, 0.4602, 0.5956], ["Nb", 0.3972, 0.1661, 0.6195], ["O", 0.1564, 0.5513, 0.8178], ["B", 0.3548, 0.445, 0.9123], ["Nb", 0.6912, 0.1984, 0.9464], ["O", 0.3145, 0.1711, 0.5537], ["O", 0.5601, 0.1961, 0.6344], ["O", 0.3068, 0.8852, 0.7062], ["O", 0.3179, 0.9957, 0.5942], ["Nb", 0.8644, 0.7032, 0.8909], ["O", 0.1421, 0.9875, 0.9307], ["O", 0.8674, 0.7521, 0.647], ["Nb", 0.133, 0.682, 0.7151], ["O", 0.1896, 0.3431, 0.553], ["O", 0.8439, 0.8073, 0.9198], ["O", 0.429, 0.6961, 0.8495], ["Nb", 0.5418, 0.7129, 0.8785], ["O", 0.1989, 0.3617, 0.9693], ["O", 0.291, 0.879, 0.8594], ["Nb", 0.3817, 0.6518, 0.6268], ["O", 0.1144, 0.9141, 0.785], ["O", 0.3307, 0.1689, 0.9663], ["Nb", 0.3294, 0.8215, 0.5781], ["O", 0.4847, 0.2698, 0.7051], ["O", 0.4751, 0.0767, 0.6781], ["Nb", 0.2623, 0.7016, 0.8355], ["O", 0.5972, 0.1498, 0.876], ["B", 0.3307, 0.4497, 0.9582], ["O", 0.6952, 0.6321, 0.5986], ["O", 0.8374, 0.1634, 0.5534], ["O", 0.3133, 0.0597, 0.8925], ["O", 0.0971, 0.7596, 0.6768], ["O", 0.8104, 0.6338, 0.5532], ["Nb", 0.2938, 0.8949, 0.6668], ["O", 0.8048, 0.2844, 0.918], ["O", 0.5058, 0.8635, 0.596], ["O", 0.3267, 0.6896, 0.5531], ["O", 0.2156, 0.1762, 0.5982], ["O", 0.7961, 0.9564, 0.6028], ["Nb", 0.9715, 0.8377, 0.9468], ["O", 0.6759, 0.3296, 0.9693], ["O", 0.9842, 0.9825, 0.9697], ["Nb", 0.1429, 0.6526, 0.9429], ["O", 0.7182, 0.1657, 0.5935], ["O", 0.6418, 0.016, 0.9253], ["O", 0.4951, 0.3329, 0.5942], ["O", 0.6924, 0.6762, 0.8727], ["Nb", 0.6852, 0.992, 0.5793], ["Nb", 0.688, 0.4832, 0.5769], ["Nb", 0.7204, 0.1141, 0.8895], ["O", 0.7943, 0.7292, 0.6977], ["O", 0.0127, 0.9979, 0.5528], ["O", 0.2931, 0.5168, 0.648], ["O", 0.9915, 0.4774, 0.5527], ["O", 0.1591, 0.726, 0.7511], ["O", 0.5425, 0.749, 0.9155], ["Nb", 0.533, 0.2821, 0.6702], ["O", 0.9066, 0.2621, 0.8748], ["B", 0.3004, 0.9693, 0.8758], ["O", 0.3969, 0.2882, 0.6488], ["Nb", 0.2457, 0.8781, 0.7756], ["O", 0.2425, 0.6891, 0.6033], ["O", 0.8419, 0.6825, 0.9693], ["Nb", 0.8926, 0.3377, 0.5801], ["O", 0.0229, 0.5173, 0.9689], ["O", 0.9301, 0.5731, 0.708], ["O", 0.8213, 0.1744, 0.9689], ["O", 0.3238, 0.8001, 0.929], ["Nb", 0.8662, 0.6475, 0.6802], ["Nb", 0.5075, 0.8338, 0.943], ["O", 0.0939, 0.5048, 0.9179], ["O", 0.1746, 0.8465, 0.5552], ["Nb", 0.3297, 0.145, 0.9291], ["O", 0.9954, 0.8748, 0.5998], ["O", 0.3335, 0.5015, 0.934], ["O", 0.514, 0.1726, 0.9297], ["O", 0.6711, 0.3368, 0.5525], ["O", 0.0113, 0.6971, 0.9257], ["O", 0.5044, 0.9868, 0.5544], ["O", 0.2622, 0.0042, 0.6429], ["O", 0.4626, 0.4916, 0.9693], ["O", 0.6343, 0.8224, 0.9683], ["O", 0.1999, 0.5707, 0.7087], ["Nb", 0.9839, 0.4532, 0.8874], ["Nb", 0.7759, 0.7856, 0.6205], ["O", 0.3301, 0.6868, 0.9691], ["O", 0.3948, 0.5174, 0.89], ["O", 0.6562, 0.9221, 0.8771], ["O", 0.5218, 0.0058, 0.9681], ["O", 0.0069, 0.8245, 0.8732], ["Nb", 0.4594, 0.0849, 0.7196], ["O", 0.7084, 0.4543, 0.6685], ["O", 0.1196, 0.5811, 0.8659], ["O", 0.3743, 0.0347, 0.7531]]}, "definitions": "The barrier for holes is the channel's valence edge less the insulator's, and that for electrons is the insulator's conduction edge less the channel's. By our own rule, the glass's valence edge passes over one filled level for every 20 anions, which in oxides usually puts it 0.2 to 0.7 eV under the highest, and with nitrogen can put it further. Its conduction edge passes over up to as many empty levels that are spread over fewer than ten atoms.", "run_times": ["r²SCAN and HSE06 on the channel's crystal (8 atoms): 8 s on 16 vCPUs (Intel Xeon).", "melt, quench and vibrations of the glass with PET-MAD, 6 runs (102 atoms): 2,247 to 5,126 s each on 4 vCPUs (AMD EPYC).", "r²SCAN relaxation of the glass in the DFT code, 6 runs (102 atoms): 232 to 1,225 s each on 16 vCPUs (AMD EPYC, Intel Xeon).", "levels of the glass in the DFT code, once with HSE06 and twice with dielectric-dependent PBE0, 6 runs (102 atoms): 323 to 608 s each on 16 vCPUs (AMD EPYC, Intel Xeon).", "melt and quench of the insulator on the channel with PET-MAD, 10 runs (275 atoms): 744 to 1,250 s each on 16 vCPUs (AMD EPYC, Intel Xeon).", "r²SCAN relaxation of the stack in the DFT code, 10 runs (371 atoms): 296 to 880 s each on 16 vCPUs (Intel Xeon)."]}